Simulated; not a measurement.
{"formula": "Hf3Ni3As4", "space_group": "I-43d", "property": "elastic stiffness", "method": {"name": "r²SCAN, from the stresses under strains of about 1% with the atoms relaxed, at 0 K", "program": "dft", "known_error": "In our tests of r²SCAN on semiconductors and insulators without moments, the bulk modulus was typically 6% from the measured one (167 crystals), and the shear modulus 4%, mostly too high (57)."}, "notes": ["The constants are the independent ones, in Voigt's notation.", "The first three moduli are a polycrystal's, as Hill's means of Reuss's and Voigt's bounds, and they give the sound speeds and the Debye temperature. The hydrostatic bulk modulus is a single crystal's, in the limit of zero pressure. The minimum conductivity is Cahill's estimate of what vibrations alone would carry in the same solid fully disordered, at high temperature, and isn't the crystal's.", "An elastically stable crystal can still have unstable vibrations.", "The values leave out spin–orbit coupling."], "structure": {"cell": {"a": 8.585}, "sites": [["Hf", "12a", 0.375, 0, 0.25], ["Ni", "12b", 0.875, 0, 0.25], ["As", "16c", 0.0802, 0.0802, 0.0802]], "relaxed_in": "r²SCAN", "starting_structure": "a calculated one from the Alexandria database"}, "values": {"bulk_modulus_GPa": 156, "shear_modulus_GPa": 75.2, "young_modulus_GPa": 194, "poisson_ratio": 0.29, "elastically_stable": true, "elastic_constants_GPa": {"C11": 272, "C12": 98.2, "C44": 68.3}, "density_g_per_cm3": 10.6, "hydrostatic_bulk_modulus_GPa": 156, "bulk_modulus_bounds_GPa": [156, 156], "shear_modulus_bounds_GPa": [74.7, 75.7], "universal_anisotropy_index": 0.07, "bulk_over_shear_modulus": 2.08, "young_moduli_along_x_y_z_GPa": [220, 220, 220], "linear_compressibilities_along_x_y_z_per_TPa": [2.13, 2.13, 2.13], "longitudinal_sound_speed_km_per_s": 4.91, "transverse_sound_speed_km_per_s": 2.66, "mean_sound_speed_km_per_s": 2.97, "debye_temperature_K": 352, "minimum_lattice_thermal_conductivity_W_per_m_K": 0.9}, "ground_state": {"method": "r²SCAN", "program": "dft", "energy_above_hull_meV_per_atom": 0, "magnetic_order": "none"}, "notes_on_the_results": {"notes": ["The remaining notes are on the crystal's structure and ground state.", "At its size, the gap in r²SCAN is typically 20 to 40% too narrow, by our tests, and can be under half the real one."]}, "run_times": {"this_property": ["r²SCAN relaxation in a fixed cell for the elastic constants, 2 runs (20 atoms, 4×4×4 k-mesh, 4 steps): 27 to 35 s each on 16 vCPUs (AMD EPYC).", "r²SCAN relaxation in a fixed cell for the elastic constants (20 atoms, 4×4×4 k-mesh, 2 steps): 30 s on 4 vCPUs (AMD EPYC).", "Together these used 19 vCPU-minutes."]}}